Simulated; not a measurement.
{"formula": "V4CP2", "space_group": "P-62m", "property": "orbital make-up of the electronic states", "method": {"name": "r²SCAN, with Löwdin's projections of the states", "program": "our DFT code", "known_error": "In our tests on 61 crystals, our DFT code and VASP agreed within 0.05 eV on a centre and 1 point on a share nine times in ten, but another choice of orbitals often changes a share by 10 to 60% of itself, and typically moves a centre by 0.1 eV, or by 0.3 for an early metal's d and 0.7 for a metal's p."}, "notes": ["Our DFT code projects the states on free atoms' orbitals, made orthogonal by Löwdin's method, and our own script averages over energy, so counts and shares are approximate.", "A shell's centre is the mean energy of the middle 80% of its filled states, over all its element's atoms, and its marks are the means around their 10% and 90% points. Its count includes its share of the bonds, so a formally empty shell has one too.", "Energies are from the Fermi level, and states are counted down to −17 eV. A shell may have gaps between its marks, so its centre is a mean and needn't be a level. Weight in a distant band can pull a mark far out, and the centre too.", "Densities of states are of both spins, and are converged to about 5%, except beside narrow peaks and in dips. Those at the Fermi level are averaged over about 0.1 eV, so beside a steep edge they take in its tail.", "The rest of the states lies in shells that aren't named, such as most elements' outer s, or in no orbital, as between the atoms. Most metals' empty p shells aren't projected on, so their neighbours' counts and shares take in part of that weight."], "caution": "The crystal's structure or ground state is in some doubt; see the notes after the results.", "structure": {"cell": {"a": 9.488, "c": 3.15}, "sites": [["V", "3f", 0.186, 0, 0], ["V", "3f", 0.4665, 0, 0], ["V", "6k", 0.2077, 0.7559, 0.5], ["C", "3g", 0.3304, 0, 0.5], ["P", "1b", 0, 0, 0.5], ["P", "2c", "1/3", "2/3", 0], ["P", "3f", 0.7175, 0, 0]], "relaxed_in": "r²SCAN", "starting_structure": "a calculated one from the Materials Project"}, "values": {"filled_shells": {"V 3d": {"electrons_per_atom": 4.0, "centre_eV": -2.65, "lower_mark_eV": -6.6, "upper_mark_eV": -0.5}, "C 2p": {"electrons_per_atom": 3.3, "centre_eV": -4.58, "lower_mark_eV": -6.2, "upper_mark_eV": -3.4}, "P 3p": {"electrons_per_atom": 3.7, "centre_eV": -4.86, "lower_mark_eV": -6.9, "upper_mark_eV": -2.7}}, "states_at_the_fermi_level_per_eV_per_atom": 0.69, "mean_states_per_eV_per_atom_in_ranges_from_the_fermi_level": {"−1.5 to 0 eV": 0.55, "−0.3 to 0 eV": 0.53, "0 to 0.3 eV": 0.73, "0 to 1.5 eV": 0.99}, "shares_at_the_fermi_level_percent": {"V 3d": 90, "P 3p": 3, "C 2p": 2, "the rest": 5}, "states_at_the_fermi_level_per_eV_per_atom_of_its_element": {"V 3d": 1.09, "C 2p": 0.084, "P 3p": 0.078}}, "ground_state": {"method": "r²SCAN", "program": "our DFT code", "energy_above_hull_meV_per_atom": 0, "magnetic_order": "ferromagnetic", "kind_of_order_is_decided_in_this_method": false}, "notes_on_the_results": {"notes": ["Within 1.5 eV of the Fermi level the density of states, per eV and atom and averaged over about 0.1 eV, is highest (1.62) at +1.45 eV. Within 1.5 eV of the Fermi level it is lowest (0.31) at −0.65 eV.", "The remaining notes are on the crystal's structure and ground state.", "The magnetic order is undecided, since the lowest states are too close to rank with confidence. DFT often gives a metal weak moments that the real one lacks, so this one's may not be real."]}, "run_times": {"this_property": ["Our DFT code, r²SCAN single point with density of states, 3 runs (21 atoms, 1,344-point k-mesh for the density of states, spin-polarised): from 1.9 min (275 k-points) to 4.0 min (833 k-points) on 16 vCPUs (AMD EPYC), summing to 8.7 min."]}}